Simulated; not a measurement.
{"formula": "SrSiO3", "space_group": "P-1", "property": "point defect", "of": {"defect": "Sr vacancy", "site": ["Sr", "2i", 0.4127, 0.7704, 0.349]}, "method": {"name": "r²SCAN supercell at one k-point, searched from several starting structures in PBEsol, corrected for its size, and set against HSE06's band edges", "program": "VASP 6.6.1, with our DFT code for the band edges and the permittivity, and pydefect 0.10.1 for the correction", "known_error": "This sort of defect wasn't checked systematically, but donors' levels deeper than 0.1 eV were 0.4 eV from measured ones on average, and anion vacancies' 0.6 eV; formation energies were 0.5 eV off for Schottky and Frenkel pairs, nearly all in halides, and a like calculation of neutral oxygen vacancies was 0.8 eV off."}, "notes": ["Only the nearest neighbours are listed, so longer bonds may be left out.", "The remaining notes are on the crystal's structure and ground state.", "A real form can lie above another if it is made at high pressure or temperature. DFT can also misrank two forms, as r²SCAN puts rutile above anatase, and hcp Co above bcc.", "The gap in r²SCAN is typically 20 to 30% too narrow, by our tests."], "caution": "Some of these results are doubtful; see the notes after them.", "values": {"stable_charges": null, "transition_levels": null, "formation_energy_with_fermi_level_at_valence_band_top_eV": null, "formation_energy_with_fermi_level_in_mid_gap_eV": null}, "structure": {"cell": {"a": 6.944, "b": 6.957, "c": 9.705, "alpha": 69.54, "beta": 83.24, "gamma": 75.49}, "sites": [["Sr", "2i", 0.0789, 0.4124, 0.3373], ["Sr", "2i", 0.2402, 0.251, 0.9976], ["Sr", "2i", 0.4127, 0.7704, 0.349], ["Si", "2i", 0.0445, 0.0179, 0.7044], ["Si", "2i", 0.2691, 0.7698, 0.9786], ["Si", "2i", 0.3849, 0.6636, 0.7071], ["O", "2i", 0.0318, 0.7413, 0.3943], ["O", "2i", 0.1335, 0.6034, 0.0554], ["O", "2i", 0.1363, 0.1009, 0.2611], ["O", "2i", 0.1373, 0.9937, 0.862], ["O", "2i", 0.2342, 0.8939, 0.622], ["O", "2i", 0.2731, 0.4756, 0.7377], ["O", "2i", 0.3822, 0.8371, 0.0824], ["O", "2i", 0.4254, 0.3718, 0.4004], ["O", "2i", 0.4403, 0.6866, 0.8612]], "relaxed_in": "r²SCAN", "starting_structure": "a calculated one from the Materials Project"}, "ground_state": {"method": "r²SCAN", "program": "our DFT code", "energy_above_hull_meV_per_atom": 16, "magnetic_order": "none"}, "notes_on_the_results": {"notes": ["Charges from +2 to −2 were calculated, in a supercell of 90 atoms whose images lie 11.0 Å apart. There, at one mean-value k-point, away from Γ, VASP relaxed 47 defect structures with PBEsol, and then, with r²SCAN, the best at each charge that the defect held. A relaxation stops, often at its first step in the second functional, once it is predicted to gain under 4 meV more in the first or 8 meV in the second, and that gain is counted. One that runs out of steps may have up to 50 meV left. The size correction (after Kumagai and Oba) uses a static permittivity of 7.7 to 8.3 by axis. Of three sites it is on the one that is lowest at a charge of −2, by 1.07 and 1.13 eV in PBEsol. Its other charges were started only there, and on another site its levels may differ.", "The band edges are HSE06's, by our DFT code, 6.2 eV apart. Aligned by the mean electrostatic potential, HSE06's valence-band top lies 0.81 eV below r²SCAN's, and its conduction-band bottom 0.23 eV above r²SCAN's, whose gap is 5.15 eV with the supercell's settings. Unless it is said below, a deep level stays put while those edges move, so its depth changes by that edge's shift.", "The defect's levels aren't settled, since at a charge of +2 a run didn't finish or didn't settle.", "The study goes on without counting those runs of the defect, so none of the numbers below is settled. As the Fermi level rises through the gap, the defect's charge goes from 0 to −1, then −2. (0/−1) isn't settled: it comes out 0.13 eV above the valence-band top and 6.06 eV below the conduction-band bottom, but would move towards the trapped hole's level by as much as that one is too deep. The crossing (0/−2) doesn't depend on that, and lies 1.15 eV above the valence-band top. (−1/−2) lies 2.18 eV above the valence-band top and 4.01 eV below the conduction-band bottom: its hole traps itself on a single O (one with 1 Si and 2 Sr neighbours). That comes from the closed shell's own orbital, counted from the band edge, which avoids the self-interaction that spreads such a carrier. This level moves with that edge, so HSE06's shift is no part of its depth.", "At a charge of −2, its 6 nearest O (at first 2.49 to 2.68 Å away) move by 0.2 to 0.4 Å outwards. At a charge of 0, one O atom nearby moves 1.2 Å, and then has 1 O at 1.50 Å and 1 Si at 1.72 Å, while one other O atom moves 1.0 Å. At a charge of −1 the defect has the trapped hole. 79% of its orbital is on one O, with 9% on another O nearby. The first O's bond to Si, of 1.57 Å, lengthens by 0.08 Å, and its 2 bonds to Sr, of 2.49 to 2.51 Å, lengthen by 0.18 Å.", "Formation energy, not settled: 0.88 eV with the Fermi level in mid-gap (4.76 eV at the valence-band top and −5.31 eV at the conduction-band bottom), under the conditions of growth that favour the defect most, with a chemical potential, counted from the element at 0 K, of −6.11 eV for Sr, in equilibrium with O₂ gas at 1000 K and 1 bar and solid SiO₂ from the Materials Project. Under the conditions that favour it least, it costs 4.04 eV more. Where the energy is below zero, the defect would form until it had moved the Fermi level.", "At a charge of −1 the defect can capture an electron from the conduction-band bottom, which frees 4.01 eV. Its luminescence isn't settled, since its levels aren't, so these numbers are only for information. The atoms then move, by 3.1 amu^½ Å in mass-weighted distance, and give 1.29 eV to phonons, so the emission peaks at 2.72 eV. Of that relaxation, 0.41 eV is the correction for the cell's size, mostly for the ions' polarisation beyond it. The motion and its forces are only those within the cell. By the forces that set off that motion, the phonons' mean energy is 79 meV, and so the Huang–Rhys factor is 16. That makes the band 0.75 eV wide at half its height in the cold, and 0.79 eV at 300 K. The two states' parabolas cross 1.4 eV up, which is the classical barrier to capture without light. Any error in HSE06's gap passes into these energies.", "At a charge of +2 and 0 at least one starting structure didn't settle, or rearranged the whole cell, and is left out. At a charge of 0 or above, the vacancy's holes can bond the anions around it in many ways. So further starting structures brought those anions together, or moved one towards the empty site. The most promising new structures, if any, were also relaxed in r²SCAN, and count where it finds them clearly lower. A still lower one isn't ruled out.", "The remaining notes are on the crystal's structure and ground state.", "The crystal lies 16 meV per atom above another structure of this formula, a measured one (COD 2006166) in space group C2/c."]}, "run_times": {"this_property": ["Our DFT code, r²SCAN single point (30 atoms, 24 k-points): 8 s on 16 vCPUs (AMD EPYC).", "Our DFT code, HSE06 single point with band energies (30 atoms, 18 k-points, bands at 3 k-points): 2.3 min on 16 vCPUs (AMD EPYC).", "Our DFT code, r²SCAN single point with band energies (30 atoms, 60 k-points, bands at 4 k-points): 12 s on 16 vCPUs (AMD EPYC).", "Our DFT code, r²SCAN DFPT Γ-point phonons, permittivity and Born charges with their ground state (30 atoms, 24 k-points, further k-points of its own for the field's response): 94 s on 16 vCPUs (AMD EPYC).", "pydefect, finite-size charge corrections, 46 runs: 2 to 4 s each on 4 vCPUs, summing to 2.0 min.", "Its runs, timed or not, include those on the perfect crystal, and any on an element, but not those behind its hull of competing phases."]}}